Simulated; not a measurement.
{"formula": "In2W3O12", "space_group": "Pbcn", "property": "band gap under pressure", "method": {"name": "r²SCAN, from cells of slightly less and more volume with the shape and atoms relaxed, at 0 K", "program": "dft", "known_error": "In our tests of r²SCAN on nine mostly stiff crystals without moments, the gap's dE/d ln V was on average 1.0 eV from the measured one and its dE/dP 7 meV per GPa, though a soft crystal's error per GPa can be many times that."}, "notes": ["The slopes leave out spin–orbit coupling, which can change them.", "The remaining notes are on the crystal's structure and ground state.", "In a wide-gap oxide of Ti, V, Nb, Ta, Mo or W, the gap in r²SCAN is typically 0 to 15% below the measured edge of absorption, by our tests."], "caution": "Some of these results are doubtful; see the notes after them.", "values": {"gap_slope_with_pressure_meV_per_GPa": null, "gap_slope_with_log_volume_eV": null, "least_direct_gap_slope_with_log_volume_eV": null, "hydrostatic_bulk_modulus_GPa": 29.1}, "structure": {"cell": {"a": 13.412, "b": 9.7, "c": 9.796}, "sites": [["In", "8d", 0.1191, 0.2508, 0.0362], ["W", "4c", 0, 0.5243, 0.25], ["W", "8d", 0.1453, 0.1012, 0.3791], ["O", "8d", 0.0282, 0.175, 0.4184], ["O", "8d", 0.0574, 0.3718, 0.876], ["O", "8d", 0.0924, 0.4181, 0.1742], ["O", "8d", 0.1402, 0.0798, 0.9039], ["O", "8d", 0.1736, 0.1334, 0.2049], ["O", "8d", 0.2372, 0.1749, 0.4866]], "relaxed_in": "r²SCAN", "starting_structure": "a calculated one from the Materials Project"}, "ground_state": {"method": "r²SCAN", "program": "dft", "energy_above_hull_meV_per_atom": 9, "band_gap_eV": 5.07, "band_gap_with_spin_orbit_eV": 5.04, "magnetic_order": "none"}, "notes_on_the_results": {"notes": ["With 2% less and more volume (steps of 0.02 in ln V), and the shape and atoms relaxed, the pressure changes by +0.54 and −0.62 GPa, which is a bulk modulus of 29.1 GPa. Each 1% of volume changes a by 0.59%, b by 0.16% and c by 0.25%.", "The r²SCAN gap changes by +5 meV when squeezed and by −33 meV when stretched. Those make no single slope. The squeezed side alone gives a dE/d ln V of −0.23 eV and the stretched side −1.63, and neither counts as a result.", "The least direct gap changes by −16 meV when squeezed and by −19 meV when stretched. Those make no single slope. The squeezed side alone gives a dE/d ln V of 0.78 eV and the stretched side −0.97, and neither counts as a result.", "Its elastic constants didn't settle whether the structure is mechanically stable, and these results are for it with its symmetry kept."]}, "run_times": {"this_property": ["r²SCAN relaxation in a fixed cell, 6 runs (68 atoms, 36 k-points): from 52 s (2 steps) to 1.9 min (6 steps) on 16 vCPUs (AMD EPYC), summing to 8.7 min.", "r²SCAN single point with band energies, 3 runs (68 atoms, 8 k-points, bands at 66 k-points): 75 s to 1.8 min each on 16 vCPUs (AMD EPYC), summing to 4.4 min.", "Together these used 3.5 vCPU-hours."]}}